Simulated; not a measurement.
{"formula": "Rb2TeI6", "space_group": "Fm-3m", "property": "relaxed structure and ground state", "method": {"name": "r²SCAN", "program": "VASP 6.6.1", "in_general": "The crystal is relaxed with density functional theory in VASP, a plane-wave PAW code, using r²SCAN, a meta-GGA functional, with spin. DFT starts from a learned potential's guess (PET-MAD or PET-OMat) where that lies near the starting structure, and from the starting structure too where the guess goes far. A few collinear magnetic orders are tried wherever a moment survives, and the relaxation keeps the starting symmetry unless such an order lowers it. All this is at 0 K, for perfectly ordered crystals, without zero-point energy, spin–orbit coupling, a Hubbard U or long-range dispersion forces. VASP gives the energies, forces and stresses, and our own optimiser moves the atoms and the cell, with the stress corrected for the finite cutoff.", "caveats": ["Spin–orbit coupling, which is left out, may narrow this gap. In our tests on 207 iodides, pooled over methods from PBE and r²SCAN to hybrids and G₀W₀, it took 0.2 eV off the gap in the median, and up to 0.5."]}, "structure": {"cell": {"a": 11.77}, "sites": [["Rb", "8c", 0.25, 0.25, 0.25], ["Te", "4a", 0, 0, 0], ["I", "24e", 0.2505, 0, 0]], "relaxed_in": "r²SCAN", "starting_structure": "a calculated one from the Materials Cloud three-dimensional crystals database, as copied in the data set Massive Atomic Diversity", "before_relaxation": {"space_group": "Fm-3m", "cell": {"a": 11.494}, "sites": [["Rb", "8c", 0.25, 0.25, 0.25], ["Te", "4a", 0, 0, 0], ["I", "24e", 0.2546, 0, 0]]}}, "values": {"volume_Å3_per_atom": 45.29, "density_g_per_cm3": 4.32, "formation_energy_eV_per_atom": -0.885, "cohesive_energy_eV_per_atom": 2.14, "band_gap_eV": 1.52, "least_direct_gap_eV": 1.85, "magnetic_order": "none"}, "notes_on_the_results": {"notes": ["Relaxed Rb₂TeI₆: space group Fm-3m, 9 atoms in the primitive cell, 45.29 Å³ per atom, 4.32 g/cm³", "Neighbours: Rb has 12 I at 4.16 Å [RbI₁₂ cuboctahedron]. Te has 6 I at 2.95 Å [TeI₆ octahedron]. I has 1 Te at 2.95 Å and 4 Rb at 4.16 Å.", "Formation energy: −0.885 eV per atom, from bcc Rb (space group Im-3m), trigonal Te (space group P3_121) and solid I₂ (space group Cmce).", "Magnetism: no moments survive from a start with parallel spins.", "Band gap (r²SCAN): 1.52 eV, indirect, from Γ to L. The least direct gap is 1.85 eV, at L. Spin–orbit coupling, which is left out, may narrow this gap. In our tests on 207 iodides, pooled over methods from PBE and r²SCAN to hybrids and G₀W₀, it took 0.2 eV off the gap in the median, and up to 0.5."]}, "run_times": {"this_calculation": ["VASP, r²SCAN single point (9 atoms, 16 k-points, spin-polarised, light settings): 7.7 min on 4 vCPUs (AMD EPYC).", "The learned potential PET-OMat, finite-difference Hessian to precondition DFT's relaxation, 2 runs (9 atoms): 9 to 12 s each on 4 vCPUs (AMD EPYC).", "VASP, r²SCAN relaxation, 2 runs (9 atoms, 3 steps): 4.3 min (16 k-points) and 7.4 min (4×4×4 k-mesh) on 4 vCPUs (AMD EPYC).", "VASP, r²SCAN single point with band energies (9 atoms, 3×3×3 k-mesh, bands at 35 k-points): 7.0 min on 4 vCPUs (AMD EPYC).", "Together these used 1.8 vCPU-hours."]}}